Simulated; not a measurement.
{"formula": "Y8PtIn2", "space_group": "C2/m", "property": "optical response and colour of a metal", "method": {"name": "r²SCAN", "program": "dft", "known_error": "In our tests on 21 metals, its reflectance near 633 nm missed the measured one by 4 percentage points in the median, but by 19 to 28 in copper, TiN and AuAl₂, and in an earlier test by 38 in VN."}, "notes": ["The spectrum is that of independent particles, without local fields or spin–orbit coupling. The free electrons' damping isn't calculated, but taken as 0.1 eV. The transitions between bands are smeared by 0.1 eV, and their lifetimes, which would smooth peaks and dips, are left out.", "A reflectance is a flat surface's at normal incidence, and the colour is that of its mirror reflection in daylight. They and ε are means over polarisations. The film is free-standing and has that mean ε, and the sunlight is AM1.5G. The sphere is far smaller than the wavelength, and a value for a range is a mean over photon energy.", "The lowest plasmon is taken as the first energy at which ε₁ rises through zero with an ε₂ under 2, or under 5 if that zero is sharp. The strongest peak of energy loss can lie far higher. Over 8 eV ε₁ often grazes zero, so the plasmon can be many eV wide, and another zero could have counted. Its energy hasn't been tested against measurement."], "structure": {"cell": {"a": 19.268, "b": 5.083, "c": 6.717, "beta": 105.76}, "sites": [["Y", "4i", 0.0894, 0, 0.4497], ["Y", "4i", 0.1481, 0, 0.9892], ["Y", "4i", 0.2843, 0, 0.6802], ["Y", "4i", 0.4792, 0, 0.2138], ["Pt", "2a", 0, 0, 0], ["In", "4i", 0.3189, 0, 0.2506]], "relaxed_in": "r²SCAN", "starting_structure": "a calculated one from the Alexandria database"}, "values": {"unscreened_plasma_energy_of_free_electrons_eV": 1.78, "least_unscreened_plasma_energy_over_polarisations_eV": 1.69, "polarisation_of_plasmon_and_onset": "in the direction in which the crystal conducts best", "lowest_plasmon_eV": 12.18, "interband_onset_eV": null, "reflectance_percent": {"450 nm": 46, "550 nm": 52, "633 nm": 57, "650 nm": 57}, "permittivity_at_633_nm": {"ε1": -4.4, "ε2": 17}, "interband_ε2": {"0.5 eV": 56, "0.75 eV": 41, "1 eV": 36, "1.25 eV": 28, "1.5 eV": 25, "2 eV": 16, "3 eV": 9.4, "5 eV": 5.5}, "plasmonic_quality_−ε1/ε2_at_633_nm": 0.27, "colour_CIELAB": {"L*": 77, "a*": 1, "b*": 6, "C*": 7}, "sunlight_absorbed_by_an_opaque_piece_percent": 44, "daylight_through_a_10_nm_film_percent": 32, "width_of_hyperbolic_range_eV": 0.0, "absorption_of_a_small_sphere_in_water_um2_per_um3": {"400 to 700 nm": 22, "700 to 1350 nm": 5.4}, "mean_interband_ε2_from_800_to_2500_nm": 36}, "ground_state": {"method": "r²SCAN", "program": "dft", "energy_above_hull_meV_per_atom": 88, "magnetic_order": "none"}, "notes_on_the_results": {"notes": ["The free electrons' plasma energy is 1.78 eV (1.9 at 34° from c, 1.7 along b and 1.7 at 19° from a). The plasmon is given for light polarised in the direction in which the crystal conducts best. That polarisation's ε₁ first rises through zero at 0.25 eV, but with an ε₂ of 109 that is too damped to count as a plasmon. The lowest zero that is sharp, or has little loss, is the plasmon at 12.18 eV.", "For light polarised in the direction in which the crystal conducts best, the ε₂ of the transitions between bands is already over 1 at 0.3 eV, the lowest energy that is looked at, so no onset is given. A clear window, in which it stays under 1 just above the plasmon, is looked for only where the plasmon lies under 5 eV.", "At 633 nm, depending on the polarisation, the reflectance runs from 55 to 60%, a contrast of 5 points.", "The absorption of a small sphere of it in water has no strong, clear peak between 0.5 and 5 eV, but rises to 72 μm² per μm³ by 5 eV. The sphere's plasmon needs ε₁ near −3.5 and a small ε₂.", "From 4.61 eV to 6.21 eV, ε₁ is negative for one polarisation and positive for another, and that is the widest of several such stretches. But to count as hyperbolic it has to be larger in size than ε₂ in both, and no such range is 0.05 eV wide. Within that stretch it comes nearest at 5.60 eV, where ε is −1.8 + 5.3i along b and 0.66 + 5.4i at 22° from a."]}, "run_times": {"this_property": ["r²SCAN single point with independent-particle optics (11 atoms, 200 k-points, 100-point k-mesh for the optics, 198 bands, k·p interpolation between the k-points): 2.1 min on 16 vCPUs (Intel Xeon)."]}}